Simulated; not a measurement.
{"formula": "Ca2Fe12P7", "space_group": "Pm", "property": "relaxed structure and formation energy", "method": {"name": "r²SCAN", "program": "dft", "known_error": "On magnetic metals in our tests, it missed measured formation enthalpies by 0.08 eV per atom and volumes by 2% on average. Its competing phases and elements may have used any of our builds. Put on one zero, their energies agreed within 0.13 meV per atom in nine of ten, but about one magnetic run in fifty ended in another state."}, "notes": ["A learned potential took the relaxation's first steps, and DFT finished it. No distortion of lower symmetry was looked for, except any that an order of spins or orbitals brings, so the crystal may be unstable against one.", "The hull is built from a list of measured and predicted phases of these elements, in the same method. Most of those were relaxed by a learned potential and then loosely by DFT, which in a few left the potential's cell as it was.", "In our tests the cohesive energies of 22 transition metals missed by 0.4 eV per atom on average, and a compound carries its elements' errors in proportion.", "The states at the Fermi level are averaged over about 0.1 eV.", "A label such as Ca1 counts that element's sites, in the structure's order.", "r²SCAN puts the magnetic metals Cr, Fe and Co too low in energy beside many of their compounds, so one that has been made can seem unstable, most of all where that element is among its competing phases. In our tests, the formation energies of CoSb, Co₂P, Zr₂Co, HfCo₂, FeGe, FeSi and Cr₃Si lay about 0.1 to 0.2 eV per atom above measured ones, but those of Pt's alloys with Cr or Fe (CrPt₃, FePt, FePt₃ and Fe₃Pt) lay about as far below.", "A non-collinear magnetic order, of which none was calculated, may be lower.", "r²SCAN can give a metal moments that are too large, or that the real one lacks, and can choose the wrong order."], "caution": "Some of these results are doubtful; see the notes after them.", "values": {"formation_energy_eV_per_atom": -0.482, "energy_above_hull_meV_per_atom": 26, "cohesive_energy_eV_per_atom": 4.47, "band_gap_eV": 0.0, "states_at_fermi_level_per_eV_per_atom": 0.37, "unenhanced_sommerfeld_coefficient_mJ_per_K2_per_mol_of_atoms": 0.88, "density_g_per_cm3": 5.89, "volume_Å3_per_atom": 12.99, "magnetic_order": "ferrimagnetic", "kind_of_order_is_decided_in_this_method": false, "net_moment_μB_per_formula_unit": 0.17, "dimensions_of_bonding": 3, "is_polar": true, "nearest_neighbours_Å": {"Fe–P": 2.2, "Ca–P": 2.8}, "neighbours": {"Ca1 and Ca2": "6 P at 2.80 to 2.88 Å [CaP₆ trigonal prism]", "Fe1, Fe2 and Fe4": "4 P at 2.32 to 2.43 Å and 5 Fe at 2.52 to 2.95 Å [FeP₄ tetrahedron, angles 97 to 115°]", "Fe3 and Fe5": "4 P at 2.20 to 2.33 Å and 7 Fe at 2.52 to 2.77 Å [FeP₄ tetrahedron, angles 97 to 119°]", "Fe6": "4 P (1 at 2.23 and 3 at 2.33 Å) and 7 Fe at 2.60 to 2.81 Å [FeP₄ tetrahedron, angles 97 to 116°]", "Fe7": "4 P (2 at 2.33, 1 at 2.42 and 1 at 2.43 Å) and 5 Fe (2 at 2.60, 2 at 2.61 and 1 at 2.84 Å) [FeP₄ tetrahedron, angles 99 to 114°]", "Fe8 and Fe11": "4 P at 2.29 to 2.38 Å and 5 Fe at 2.56 to 2.79 Å [FeP₄ tetrahedron, angles 100 to 115°]", "Fe9 and Fe12": "5 P at 2.38 to 2.57 Å and 7 Fe at 2.64 to 2.84 Å", "Fe10": "5 P (1 at 2.44, 2 at 2.50 and 2 at 2.60 Å) and 7 Fe at 2.55 to 2.95 Å", "P1, P2 and P3": "7 Fe at 2.25 to 2.60 Å and 2 Ca at 2.83 to 2.88 Å", "P4": "9 Fe (3 at 2.20 to 2.23 and 6 at 2.50 to 2.57 Å)", "P5, P6 and P7": "7 Fe at 2.31 to 2.44 Å and 2 Ca at 2.80 to 2.86 Å"}, "shortest_distances_of_other_pairs_Å": {"Ca–Fe": 3.05, "Ca–Ca": 3.54}, "lowest_mixture_of_other_formulas": [{"formula": "Fe3P", "space_group": "I-4", "share_of_atoms": 0.476, "formation_energy_eV_per_atom": -0.264, "structure_is_from": "the Materials Project"}, {"formula": "CaFe2P2", "space_group": "I4/mmm", "share_of_atoms": 0.476, "formation_energy_eV_per_atom": -0.757, "structure_is_from": "the Materials Project"}, {"formula": "FeP", "space_group": "Pnma", "share_of_atoms": 0.048, "formation_energy_eV_per_atom": -0.45, "structure_is_from": "the Materials Project"}], "energy_above_that_mixture_meV_per_atom": 26}, "structure": {"cell": {"a": 9.325, "b": 3.544, "c": 9.474, "beta": 119.36}, "sites": [["Ca", "1a", 0, 0, 0], ["Ca", "1b", 0.333, 0.5, 0.6639], ["Fe", "1a", 0.0915, 0, 0.7096], ["Fe", "1a", 0.2885, 0, 0.3759], ["Fe", "1a", 0.4043, 0, 0.1715], ["Fe", "1a", 0.6157, 0, 0.8992], ["Fe", "1a", 0.7857, 0, 0.6057], ["Fe", "1a", 0.8257, 0, 0.2194], ["Fe", "1b", 0.0547, 0.5, 0.2851], ["Fe", "1b", 0.2313, 0.5, 0.9399], ["Fe", "1b", 0.5315, 0.5, 0.4269], ["Fe", "1b", 0.5741, 0.5, 0.1262], ["Fe", "1b", 0.7078, 0.5, 0.7649], ["Fe", "1b", 0.8944, 0.5, 0.4745], ["P", "1a", 0.0792, 0, 0.4559], ["P", "1a", 0.378, 0, 0.9222], ["P", "1a", 0.5419, 0, 0.6165], ["P", "1a", 0.6711, 0, 0.3391], ["P", "1b", 0.2604, 0.5, 0.1999], ["P", "1b", 0.7851, 0.5, 0.0442], ["P", "1b", 0.9519, 0.5, 0.7518]], "relaxed_in": "r²SCAN", "before_relaxation": {"source": "a guess, made by putting other elements into another crystal's structure, and relaxing or resizing it with learned potentials", "space_group": "P-6", "cell": {"a": 9.168, "c": 3.625}, "sites": [["Ca", "1a", 0, 0, 0], ["Ca", "1d", "1/3", "2/3", 0.5], ["Fe", "3j", 0.0993, 0.3755, 0], ["Fe", "3j", 0.3925, 0.2177, 0], ["Fe", "3k", 0.0636, 0.7709, 0.5], ["Fe", "3k", 0.5398, 0.1151, 0.5], ["P", "1e", "2/3", "1/3", 0], ["P", "3j", 0.0693, 0.6147, 0], ["P", "3k", 0.2645, 0.0591, 0.5]]}}, "notes_on_the_results": {"notes": ["The crystal's relaxation began in space group P-6 with 21 atoms in the primitive cell, and didn't keep that symmetry.", "Through its 6 P, each Ca shares faces with 2 Ca, edges with 12 Fe, and corners with 18 Fe. Through its 4 to 5 P, each Fe shares edges with 1 to 3 Ca and 5 to 11 Fe, and corners with 2 to 4 Ca and 12 to 14 Fe (Fe–P–Fe 97 to 146°).", "The formation energy is relative to fcc Ca, ferromagnetic bcc Fe and black P (measured enthalpies usually start from red P or else from white P, which lies higher).", "Another structure of this formula, one built by analogy with a form of Ca₂Co₁₂P₇, in space group P-6, lies 7 meV per atom above the crystal.", "The magnetic order is undecided, since the runs disagree on how the lowest states rank."]}, "run_times": {"relaxation_and_ground_state": ["The learned potential PET-OMat, first guess at the structure, which DFT may not use (21 atoms): 14 s on 4 vCPUs (AMD EPYC).", "r²SCAN single point (21 atoms, 63 k-points, spin-polarised): 78 s on 4 vCPUs (Intel Xeon).", "r²SCAN single point, 114 runs: from 13 s to 6.8 min (both of those: 21 atoms, 275 k-points, spin-polarised, light settings) on 16 vCPUs, summing to 2.4 h.", "r²SCAN relaxation, 17 runs (spin-polarised): from 32 s (21 atoms, 176 k-points, 7 steps) to 6.3 min (21 atoms, 176 k-points, 12 steps) on 16 vCPUs, summing to 46 min.", "r²SCAN single point, 3 runs (21 atoms, 275 k-points, spin-polarised, light settings): 6.7 to 11 min each on 16 vCPUs (Intel Xeon), summing to 26 min.", "r²SCAN single point, 4 runs (21 atoms, 275 k-points, spin-polarised, light settings): 2.8 to 9.8 min each on 32 vCPUs, summing to 26 min.", "r²SCAN single point, with its SCF unconverged, 4 runs (21 atoms, 275 k-points, spin-polarised, light settings): 5.8 to 13 min each on 16 vCPUs, summing to 35 min.", "r²SCAN single point with band energies (21 atoms, 320 k-points, bands at 222 k-points, spin-polarised): 3.4 min on 16 vCPUs (Intel Xeon).", "Together these used 82 vCPU-hours."]}}